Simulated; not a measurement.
{"formula": "Gd4Ni2Zn3", "space_group": "P2/m", "property": "plasma frequency and Fermi velocity", "method": {"name": "r²SCAN", "program": "The DFT code and BoltzTraP2 26.3.1", "known_error": "In our tests on 28 metals, its plasma frequencies missed the measured ones by 13% in the median and were mostly too high, most of all in the magnets Fe and FeSn, at 1.7 and 2.6 times the measured."}, "notes": ["BoltzTraP2 interpolated the bands from 3200 irreducible k-points. The sums over the Fermi surface are at 300 K, without spin–orbit coupling. The plasma frequency is Drude's, unscreened. All electrons are taken to have one mean free path λ, which isn't calculated. Correlations that make electrons heavier are left out.", "These are the figures of the magnetic order that is given, and can change much with that order.", "The remaining notes are on the crystal's structure and ground state.", "r²SCAN can choose the wrong magnetic order in a metal."], "structure": {"cell": {"a": 7.068, "b": 3.611, "c": 7.652, "beta": 105.69}, "sites": [["Gd", "2m", 0.0764, 0, 0.7156], ["Gd", "2m", 0.3888, 0, 0.2012], ["Ni", "2n", 0.3372, 0.5, 0.893], ["Zn", "1b", 0, 0.5, 0], ["Zn", "2n", 0.3115, 0.5, 0.5224]], "relaxed_in": "r²SCAN", "starting_structure": "a calculated one from the Open Quantum Materials Database"}, "values": {"plasma_frequency_eV": 2.3, "rms_fermi_velocity_1e5_m_per_s": 2.73, "resistivity_times_mean_free_path_1e-16_ohm_m2": 28.1, "lowest_plasma_frequency_eV": 2.1, "highest_plasma_frequency_eV": 2.51, "resistivity_times_mean_free_path_along_best_axis_1e-16_ohm_m2": 26.2, "resistivity_times_mean_free_path_along_worst_axis_1e-16_ohm_m2": 30.9}, "ground_state": {"method": "r²SCAN", "program": "dft", "energy_above_hull_meV_per_atom": 24, "magnetic_order": "antiferromagnetic"}, "notes_on_the_results": {"notes": ["The plasma frequency is 2.51 eV along b, 2.28 at 16° from [101] and 2.10 at 12° from [10−1], with a root mean square of 2.30. On their own k-mesh, these sums have 0.57 states per eV and atom at the Fermi level.", "The resistivity times λ is 26.2 × 10⁻¹⁶ Ω m² along b, 27.5 at 13° from the normal to the bc plane and 30.9 at 13° from c, with a harmonic mean of 28.1."]}, "run_times": {"this_property": ["r²SCAN single point with band energies, 17 runs (18 atoms, 252 k-points, spin-polarised): from 1.8 min (bands at 387 k-points) to 9.2 min (bands at 458 k-points) on 16 vCPUs (Intel Xeon), summing to 64 min.", "BoltzTraP2, band interpolation and Boltzmann transport, 4 runs (18 atoms): from 3 s (20 bands, 63 irreducible k-points) to 13 s (22 bands, 1,161 irreducible k-points) on 4 vCPUs (AMD EPYC), summing to 27 s.", "BoltzTraP2, band interpolation and Boltzmann transport (18 atoms, 22 bands, 3,200 irreducible k-points): 42 s on 32 vCPUs (AMD EPYC).", "Together these used 18 vCPU-hours."]}}